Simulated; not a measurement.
{"formula": "ScZrAl2", "space_group": "P4/mmm", "property": "orbital make-up of the electronic states", "method": {"name": "r²SCAN, with Löwdin's projections of the states", "program": "our DFT code", "known_error": "In our tests on 61 crystals, our DFT code and VASP agreed within 0.05 eV on a centre and 1 point on a share nine times in ten, but another choice of orbitals often changes a share by 10 to 60% of itself, and typically moves a centre by 0.1 eV, or by 0.3 for an early metal's d and 0.7 for a metal's p."}, "notes": ["Our DFT code projects the states on free atoms' orbitals, made orthogonal by Löwdin's method, and our own script averages over energy, so counts and shares are approximate.", "A shell's centre is the mean energy of the middle 80% of its filled states, over all its element's atoms, and its marks are the means around their 10% and 90% points. Its count includes its share of the bonds, so a formally empty shell has one too.", "Energies are from the Fermi level, and states are counted down to −17 eV. A shell may have gaps between its marks, so its centre is a mean and needn't be a level. Weight in a distant band can pull a mark far out, and the centre too.", "Densities of states are of both spins, and are converged to about 5%, except beside narrow peaks and in dips. Those at the Fermi level are averaged over about 0.1 eV, so beside a steep edge they take in its tail.", "The rest of the states lies in shells that aren't named, such as most elements' outer s, or in no orbital, as between the atoms. Most metals' empty p shells aren't projected on, so their neighbours' counts and shares take in part of that weight.", "The d shell of Sc is wide enough to take in part of the neighbours' states, so its weight in the filled states and at the Fermi level can be too high."], "caution": "The crystal's structure or ground state is in some doubt; see the notes after the results.", "structure": {"cell": {"a": 3.035, "c": 8.38}, "sites": [["Sc", "1a", 0, 0, 0], ["Zr", "1b", 0, 0, 0.5], ["Al", "2h", 0.5, 0.5, 0.2511]], "relaxed_in": "r²SCAN", "starting_structure": "a calculated one from the Alexandria database"}, "values": {"filled_shells": {"Sc 3d": {"electrons_per_atom": 1.9, "centre_eV": -1.59, "lower_mark_eV": -4.4, "upper_mark_eV": -0.2}, "Zr 4d": {"electrons_per_atom": 3.2, "centre_eV": -1.83, "lower_mark_eV": -4.7, "upper_mark_eV": -0.3}, "Al 3p": {"electrons_per_atom": 2.3, "centre_eV": -2.6, "lower_mark_eV": -5.9, "upper_mark_eV": -0.8}}, "states_at_the_fermi_level_per_eV_per_atom": 0.73, "mean_states_per_eV_per_atom_in_ranges_from_the_fermi_level": {"−1.5 to 0 eV": 0.65, "−0.3 to 0 eV": 0.65, "0 to 0.3 eV": 0.69, "0 to 1.5 eV": 0.65}, "shares_at_the_fermi_level_percent": {"Sc 3d": 40, "Zr 4d": 34, "Al 3p": 19, "the rest": 7}, "states_at_the_fermi_level_per_eV_per_atom_of_its_element": {"Sc 3d": 1.16, "Zr 4d": 0.99, "Al 3p": 0.28}}, "ground_state": {"method": "r²SCAN", "program": "our DFT code", "energy_above_hull_meV_per_atom": 39, "magnetic_order": "antiferromagnetic", "kind_of_order_is_decided_in_this_method": false}, "notes_on_the_results": {"notes": ["Within 1.5 eV of the Fermi level the density of states, per eV and atom and averaged over about 0.1 eV, is highest (0.85) at −1.35 eV. Within 1.5 eV of the Fermi level it is lowest (0.47) at +1.10 eV.", "The remaining notes are on the crystal's structure and ground state.", "The magnetic order is undecided, since the lowest states are too close to rank with confidence. DFT often gives a metal weak moments that the real one lacks, so this one's may not be real."]}, "run_times": {"this_property": ["Our DFT code, r²SCAN single point with density of states (8 atoms, 432 k-points, 1,936-point k-mesh for the density of states, spin-polarised): 24 s on 16 vCPUs (AMD EPYC)."]}}